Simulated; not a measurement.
{"material": "amorphous As₃₁Sb₃₁Se₃₈", "family": "infrared chalcogenide glasses", "design": {"base": "Se", "second": "As", "second_percent": 31, "third": "Sb", "third_percent": 31, "fourth": null, "fourth_percent": 0}, "nominal_atomic_percent": {"As": 31.0, "Sb": 31.0, "Se": 38.0}, "method": "One cell of this glass, which learned potentials quenched from the melt and DFT then relaxed. One cell's values scatter about the glass's. The melts were cooled under a load, which was chosen to bring six trial glasses near their measured densities. So fast a quench leaves more disorder than a real glass has, and the composition may really crystallise or unmix. VASP then calculated the cells in r²SCAN+rVV10 at one k-point, without spin. A cell counts as relaxed if no force is over 0.15 eV/Å. A learned potential proposes how the ions follow a strain or a field, and directions in which it slides are pinned. That can leave one cell's modulus a fifth too high. The moduli are Voigt's averages, an upper bound. Neighbours are counted within 0.4 Å of the sum of their covalent radii but not across four-membered rings, and their means are over the atoms. The mean bond length averages each kind of bond's median. The formation energy is from the elements' crystals and molecules, whose runs had their own cutoff and k-meshes, with no correction. The electrons' responses are plain r²SCAN's. The spectrum is of independent electrons on a finer mesh, with the empty bands raised by HSE06's shift. Tauc's line is fitted where α is 100,000 to 400,000 per cm. The index is at 1550 nm, from that spectrum alone. The index leaves out the defects' absorption, below the Tauc gap or under 0.25 eV in r²SCAN. A nearly gapless cell's index can be a fifth from the others'.", "check_against_measurements": {"summary": "Against measurements on chalcogenide films and glasses, this method's mean error, and its root-mean-square error in a change, were: density 3% low and 4% (32 cases, and 1 with no value); Young's modulus 14% low and 20% (32 cases); index 7% high and 11% (18 cases); dielectric constant κ 4% high and 24% (8 cases, and 2 with no value); Tauc gap 22% low and 29% (27 cases). Over amorphous materials of all sorts, they were 1% high and 2% for 50 bond lengths, and 1% high and 13% for 53 coordination numbers. Between like materials the Tauc gap did no better than predicting no change. There were too few cases to judge dielectric constant κ. No formation energy or thermal conductivity was compared.", "properties": {"density": {"bar": "met", "least_change_taken_as_resolved": "10%"}, "Young's modulus": {"bar": "missed, with an error in a change of 20%, against a bar of 13% and 44% for predicting no change", "least_change_taken_as_resolved": "22%"}, "refractive index": {"bar": "missed, with an error in a change of 11%, against a bar of 3.5% and 22% for predicting no change", "least_change_taken_as_resolved": "13%"}, "mean bond length": {"bar": "missed, with an error in a change of 2.7% among films, against a bar of 2% and 22% for predicting no change", "least_change_taken_as_resolved": "4%"}, "mean coordination number": {"bar": "missed, with an error in a change of 13% (15% among films), against a bar of 10% and 69% for predicting no change", "least_change_taken_as_resolved": "17%"}}, "failed": {"Tauc gap, between like materials": "an error in a change of 29%, against a bar of 9% and 24% for predicting no change"}}, "atoms_in_the_cell": {"As": 31, "Sb": 31, "Se": 38}, "density_g_per_cm3": 5.241, "youngs_modulus_gpa": 21.931, "mean_coordination": 2.7, "mean_bond_length_angstrom": 2.613, "formation_energy_ev_per_atom": -0.044, "refractive_index": 4.153, "tauc_gap_ev": 0.684, "bulk_modulus_gpa": 18.479, "shear_modulus_gpa": 8.421, "hse06_gap_between_levels_at_gamma_ev": 0.586, "failures": ["It gave no response to a field. Its ε∞ was very uneven or far too large, as a level in the gap can make it, and is left out."], "structure_from_the_learned_potential": {"cubic_cell_side_angstrom": 14.165, "positions_angstrom": {"As": [[13.754, 14.117, 0.442], [6.191, 4.374, 1.659], [5.034, 8.64, 1.408], [8.408, 10.373, 3.53], [6.499, 2.407, 3.115], [6.388, 8.893, 3.536], [4.804, 10.551, 14.044], [1.939, 8.732, 7.76], [11.531, 0.806, 13.888], [13.522, 6.94, 4.872], [11.476, 1.745, 5.828], [10.105, 8.027, 6.703], [12.018, 8.514, 13.863], [13.204, 2.966, 3.225], [12.868, 10.722, 13.065], [12.494, 8.683, 6.339], [5.517, 0.348, 9.742], [11.724, 4.022, 4.898], [7.793, 3.38, 0.103], [12.608, 11.98, 1.054], [10.828, 11.648, 12.029], [13.621, 13.887, 8.566], [13.251, 1.897, 7.516], [14.138, 13.418, 12.226], [13.677, 4.887, 6.201], [11.785, 13.943, 11.64], [9.749, 8.876, 9.041], [4.863, 1.766, 7.819], [1.002, 3.504, 4.685], [1.788, 0.188, 9.339], [1.038, 1.403, 11.403]], "Sb": [[6.472, 7.316, 8.395], [4.254, 0.159, 5.755], [1.875, 7.858, 5.159], [8.719, 7.782, 11.682], [5.172, 5.636, 5.064], [12.808, 10.197, 3.244], [6.643, 12.778, 2.918], [2.197, 4.238, 10.289], [9.869, 2.83, 1.888], [4.92, 2.09, 12.917], [13.667, 7.961, 8.66], [10.069, 12.943, 0.679], [2.466, 7.035, 0.087], [6.353, 12.845, 12.445], [9.211, 5.54, 13.654], [11.602, 2.654, 9.517], [13.808, 5.077, 1.666], [8.691, 10.352, 6.195], [3.504, 6.681, 8.654], [4.78, 6.351, 12.606], [6.773, 12.484, 8.542], [4.376, 10.923, 8.708], [3.331, 12.198, 1.459], [0.074, 12.187, 6.525], [12.403, 14.151, 3.915], [7.761, 1.755, 10.35], [10.024, 8.134, 3.048], [8.934, 2.097, 6.86], [12.828, 5.159, 12.418], [11.105, 11.236, 9.353], [2.144, 9.453, 11.166]], "Se": [[2.979, 5.283, 6.439], [4.701, 3.566, 10.786], [1.919, 5.019, 3.049], [7.396, 11.178, 10.764], [4.86, 0.131, 1.517], [4.768, 3.095, 4.593], [1.063, 10.301, 4.068], [1.391, 6.383, 11.912], [2.723, 0.731, 12.986], [4.556, 8.444, 10.986], [10.775, 5.589, 1.603], [6.298, 9.276, 6.591], [13.36, 4.611, 9.924], [4.493, 11.325, 3.605], [6.901, 5.222, 6.937], [4.117, 3.814, 0.537], [10.511, 3.809, 12.266], [6.755, 13.748, 5.505], [10.011, 4.146, 8.066], [7.774, 6.906, 3.266], [6.543, 7.47, 14.142], [9.461, 0.415, 8.831], [0.7, 14.045, 4.776], [14.143, 3.387, 13.809], [2.452, 2.181, 8.062], [7.132, 11.37, 0.291], [3.116, 12.19, 6.829], [9.949, 9.272, 0.676], [13.498, 8.346, 1.552], [9.328, 0.178, 2.755], [3.13, 11.841, 10.879], [11.666, 12.277, 5.636], [8.37, 0.353, 12.485], [13.558, 10.434, 9.545], [8.47, 3.551, 3.992], [1.976, 9.567, 13.769], [7.33, 5.778, 10.982], [10.919, 7.235, 10.322]]}}, "structure_relaxed_by_dft": {"cubic_cell_side_angstrom": 14.232, "positions_angstrom": {"As": [[13.859, 13.978, 0.393], [6.159, 4.551, 1.594], [5.115, 8.699, 1.377], [8.457, 10.352, 3.636], [6.49, 2.535, 3.041], [6.415, 8.902, 3.524], [4.827, 10.616, 14.077], [1.891, 8.903, 7.572], [11.728, 0.799, 13.839], [13.488, 6.989, 4.818], [11.551, 1.807, 5.952], [10.156, 7.898, 6.829], [11.89, 8.47, 13.904], [13.278, 3.07, 3.362], [12.869, 10.61, 13.041], [12.479, 8.732, 6.313], [5.485, 0.276, 9.768], [11.777, 4.109, 5.055], [7.783, 3.568, 0.03], [12.516, 11.947, 0.931], [10.847, 11.611, 12.012], [13.66, 13.871, 8.596], [13.316, 1.901, 7.653], [14.23, 13.276, 12.262], [13.782, 5.03, 6.288], [11.923, 13.886, 11.623], [9.84, 8.808, 9.145], [4.875, 1.793, 7.887], [1.003, 3.538, 4.817], [1.715, 0.133, 9.468], [0.967, 1.497, 11.437]], "Sb": [[6.35, 7.448, 8.536], [4.242, 0.242, 5.775], [1.762, 7.992, 4.972], [8.681, 7.863, 11.809], [5.281, 5.757, 5.207], [12.728, 10.203, 3.139], [6.684, 12.804, 3.007], [2.275, 3.932, 10.339], [9.862, 2.882, 1.763], [4.911, 2.088, 12.973], [13.784, 8.01, 8.556], [10.053, 13.112, 0.497], [2.501, 7.039, 0.12], [6.46, 12.888, 12.452], [9.385, 5.646, 13.766], [11.715, 2.654, 9.726], [13.995, 5.104, 1.736], [8.648, 10.182, 6.322], [3.397, 6.88, 8.66], [4.786, 6.412, 12.589], [6.701, 12.508, 8.49], [4.271, 10.983, 8.745], [3.379, 12.255, 1.486], [0.057, 12.261, 6.463], [12.43, 0.103, 3.926], [7.73, 1.724, 10.351], [10.029, 8.074, 3.157], [9.04, 2.204, 7.01], [13.099, 5.211, 12.594], [11.132, 11.211, 9.34], [2.252, 9.434, 11.284]], "Se": [[3.019, 5.427, 6.511], [4.833, 3.52, 10.785], [2.019, 4.927, 3.127], [7.586, 11.345, 10.67], [4.956, 0.093, 1.584], [4.901, 3.217, 4.668], [1.009, 10.346, 3.869], [1.514, 6.34, 12.002], [2.716, 0.743, 12.968], [4.739, 8.661, 11.206], [10.844, 5.6, 1.739], [6.22, 9.157, 6.536], [13.498, 4.557, 10.091], [4.502, 11.339, 3.643], [6.836, 5.268, 7.186], [4.11, 3.897, 0.454], [10.695, 3.851, 12.48], [6.756, 13.997, 5.44], [10.175, 4.185, 8.255], [7.748, 6.855, 3.345], [6.608, 7.455, 14.201], [9.481, 0.397, 8.871], [0.672, 14.125, 4.706], [0.116, 3.385, 13.998], [2.437, 2.136, 8.126], [7.18, 11.382, 0.193], [3.11, 12.355, 6.837], [9.954, 9.321, 0.858], [13.512, 8.405, 1.424], [9.288, 0.224, 2.587], [3.146, 11.899, 10.939], [11.731, 12.345, 5.501], [8.368, 0.464, 12.585], [13.607, 10.461, 9.503], [8.53, 3.527, 3.922], [2.02, 9.589, 13.887], [7.414, 5.795, 11.115], [11.023, 7.325, 10.584]]}}, "run_times": ["melt and quench on a learned NEP in LAMMPS, and an anneal on PET-MAD-S 1.6, 6 runs (100 atoms): 667 to 708 s each on 4 vCPUs (Intel Xeon).", "r²SCAN+rVV10 relaxation in VASP, 6 runs (100 atoms): 598 to 1,773 s each on 16 vCPUs (AMD EPYC).", "r²SCAN response to a field in VASP, with no result: 9,590 s on 16 vCPUs (AMD EPYC).", "r²SCAN+rVV10 elastic constants in VASP, 6 runs (100 atoms): 840 to 1,458 s each on 16 vCPUs (AMD EPYC).", "HSE06 levels in VASP, 4 runs (100 atoms): 157 to 395 s each on 16 vCPUs (AMD EPYC).", "r²SCAN optical spectrum in VASP, 4 runs (100 atoms): 413 to 836 s each on 16 vCPUs (AMD EPYC, Intel Xeon).", "r²SCAN response to a field in VASP, 3 runs (100 atoms): 1,867 to 5,584 s each on 16 vCPUs (AMD EPYC, Intel Xeon).", "r²SCAN+rVV10 force constants in VASP, 3 runs (100 atoms): 607 to 735 s each on 16 vCPUs (AMD EPYC)."]}